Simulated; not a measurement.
{"formula": "Cu3VTe4", "space_group": "P-43m", "property": "Bader charges", "method": {"name": "r²SCAN+rVV10, with Bader's analysis of the density", "program": "our DFT code", "known_error": "In our tests on over 100 crystals, our DFT code's and VASP's mean charges of an element differed by 0.01 e in the median, and by about 0.3 e at most, in perchlorates, where our DFT code's match a calculation with all the electrons."}, "notes": ["A Bader charge is not an oxidation state: in a salt it's usually smaller, and in an alloy it also counts how the atoms share the space.", "Our own script averages the atoms' charges, and gives any maximum of the density on a bond between two like atoms of a non-metal or metalloid to those atoms.", "The values leave out spin–orbit coupling.", "The remaining notes are on the crystal's structure and ground state.", "r²SCAN+rVV10 puts Cu's and Ag's filled d levels too high, so such a compound's gap is typically 0.6 to 1.1 eV too narrow, and can close."], "values": {"mean_charges_e": {"Cu": 0.14, "V": 1.17, "Te": -0.4}, "mean_basin_volumes_Å3": {"Cu": 15.7, "V": 11.7, "Te": 35.3}}, "structure": {"cell": {"a": 5.846}, "sites": [["Cu", "3c", 0, 0.5, 0.5], ["V", "1b", 0.5, 0.5, 0.5], ["Te", "4e", 0.2467, 0.2467, 0.2467]], "relaxed_in": "r²SCAN+rVV10", "starting_structure": "a calculated one from the Materials Project"}, "ground_state": {"method": "r²SCAN+rVV10", "program": "our DFT code", "energy_above_hull_meV_per_atom": 0, "magnetic_order": "none"}, "run_times": {"this_property": ["Our DFT code, r²SCAN+rVV10 single point with Bader charges (8 atoms, 256 k-points): 14 s on 4 vCPUs (AMD EPYC)."]}}